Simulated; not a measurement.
{"formula": "Cu2RhBr6", "space_group": "C2/m", "property": "magnetic ground state among collinear orders", "method": {"name": "r²SCAN+rVV10", "program": "dft", "known_error": "On oxides and halides that come out as metals without a U in our tests, it told rightly whether a magnet has a net moment or is an antiferromagnet in 25 of 44, and gave moments to 32 of 38 that have no magnetic order. Its competing phases and elements may have used any of our builds. Put on one zero, their energies agreed within 0.13 meV per atom in nine of ten, but about one magnetic run in fifty ended in another state."}, "notes": ["The moments are spins alone, and a site's is that within a sphere whose radius is about 0.4 of its atom's shortest bond.", "A label such as Br1 counts that element's sites, in the structure's order.", "r²SCAN binds monovalent Cu in halides too weakly against divalent Cu and the metal, by 0.3 to 0.5 eV for each Cu atom in our tests against measurement. So it makes the real CuCl, CuBr and CuI unstable, and halides with less Cu too stable.", "Without a U, r²SCAN+rVV10 can turn an insulating oxide or halide with moments into a metal.", "r²SCAN+rVV10 can give a metal moments that are too large, or that the real one lacks, and can choose the wrong order."], "caution": "Some of these results are doubtful; see the notes after them.", "structure": {"cell": {"a": 14.021, "b": 3.62, "c": 8.643, "beta": 101.98}, "sites": [["Cu", "4i", 0.3272, 0, 0.6432], ["Rh", "2a", 0, 0, 0], ["Br", "4i", 0.1378, 0, 0.5352], ["Br", "4i", 0.1733, 0, 0.1481], ["Br", "4i", 0.4596, 0, 0.174]], "relaxed_in": "r²SCAN+rVV10", "starting_structure": "a calculated one from the Alexandria database"}, "values": {"magnetic_order": "ferromagnetic", "kind_of_order_is_decided_in_this_method": false, "net_moment_μB_per_formula_unit": 1.0, "magnetisation_T": 0.054, "site_moments_μB": {"Cu": 0.31, "Br1": 0.09, "Br2": 0.07}, "spin_polarisation_at_fermi_level_percent": -100, "whole_band_gap_of_the_insulating_spin_eV": 0.9, "list_of_orders": [{"order": "parallel spins", "energy_meV_per_magnetic_atom": 0}, {"order": "spins opposed in none of the Cu–Cu pairs at 3.44 Å, all at 5.88 Å and all at 7.01 Å", "energy_meV_per_magnetic_atom": 0.4}, {"order": "spins opposed in none of the Cu–Cu pairs at 3.44 Å, none at 5.88 Å and all at 7.01 Å", "energy_meV_per_magnetic_atom": 1.2}, {"order": "spins opposed in half of the Cu–Cu pairs at 3.44 Å, none at 5.88 Å and all at 7.01 Å", "energy_meV_per_magnetic_atom": 2.0}, {"order": "spins opposed in all of the Cu–Cu pairs at 3.44 Å, none at 5.88 Å and none at 7.01 Å", "energy_meV_per_magnetic_atom": 2.9}]}, "ground_state": {"method": "r²SCAN+rVV10", "program": "dft", "energy_above_hull_meV_per_atom": 25}, "notes_on_the_results": {"notes": ["By their coarse meshes of k-points, the list's energies can be several meV off.", "The polarisation is averaged over about 0.1 eV, and is negative since it favours the minority spin.", "The magnetic order is undecided, since the lowest states are too close to rank with confidence. One of them has opposed spins and no net moment, and the values are for another.", "This is the lowest state found from 16 collinear starts. The list's distances and energies, per Cu, are from rougher runs with fewer k-points, on the structure relaxed from parallel spins. With the full k-points, and relaxed only where that promised a gain, the best other state lies 0.8 meV per Cu higher. The list leaves out further states, from +2.1 up.", "It is a half-metal, with its gap in the majority spin."]}}